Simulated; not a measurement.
{"formula": "KCu3Te2", "space_group": "C2/m", "property": "point defect", "of": {"defect": "K vacancy"}, "method": {"name": "r²SCAN supercell at one k-point, searched from several starting structures in PBEsol, corrected for its size, and set against HSE06's band edges", "program": "VASP 6.6.1, with our DFT code for the band edges and the permittivity, and pydefect 0.10.1 for the correction", "known_error": "This sort of defect wasn't checked systematically, but donors' levels deeper than 0.1 eV were 0.4 eV from measured ones on average, and anion vacancies' 0.6 eV; formation energies were 0.5 eV off for Schottky and Frenkel pairs, nearly all in halides, and a like calculation of neutral oxygen vacancies was 0.8 eV off."}, "notes": ["The remaining notes are on the crystal's structure and ground state.", "r²SCAN puts Cu's and Ag's filled d levels too high, so such a compound's gap is typically 0.6 to 1.1 eV too narrow, and can close."], "values": {"host_band_gap_eV": 1.36, "stable_charges": [0, -1], "transition_levels": [{"charges": "0/-1", "above_valence_band_eV": 0.03, "below_conduction_band_eV": 1.33, "kind": "shallow acceptor"}], "formation_energy_with_fermi_level_at_valence_band_top_eV": {"0": 0.03, "-1": 0.07}, "formation_energy_with_fermi_level_in_mid_gap_eV": -0.61, "growth_for_these_energies": {"favours_the_defect": "most", "chemical_potentials_from_elements_at_0_K_eV": {"K": -2.07}, "in_equilibrium_with": ["the phases into which the crystal would decompose, in its place", "elemental Cu", "solid KCu₂Te₂ (structure by analogy)", "solid Cu₇Te₄ from OQMD"]}, "opposite_growth": {"chemical_potentials_from_elements_at_0_K_eV": {"K": -1.83}, "in_equilibrium_with": ["the phases into which the crystal would decompose, in its place", "solid KCu₂Te₂ (structure by analogy)", "solid K₃Cu₄Te₄ (structure by analogy)"], "adds_to_formation_energy_eV": 0.24}}, "structure": {"cell": {"a": 16.455, "b": 4.233, "c": 8.694, "beta": 111.02}, "sites": [["K", "4i", 0.1312, 0, 0.0438], ["Cu", "4i", 0.0863, 0, 0.4147], ["Cu", "4i", 0.3004, 0, 0.5227], ["Cu", "4i", 0.4173, 0, 0.4094], ["Te", "4i", 0.2034, 0, 0.6993], ["Te", "4i", 0.4782, 0, 0.7513]], "relaxed_in": "r²SCAN", "starting_structure": "a measured one from the Crystallography Open Database"}, "ground_state": {"method": "r²SCAN", "program": "our DFT code", "energy_above_hull_meV_per_atom": 20, "magnetic_order": "none"}, "notes_on_the_results": {"notes": ["Charges from +1 to −1 were calculated, in a supercell of 48 atoms whose images lie 9.8 Å apart. There, at one mean-value k-point, away from Γ, VASP relaxed five defect structures with PBEsol, and then, with r²SCAN, the best at each charge that the defect held. A relaxation stops, often at its first step in the second functional, once it is predicted to gain under 4 meV more in the first or 8 meV in the second, and that gain is counted. One that runs out of steps may have up to 50 meV left. The size correction (after Kumagai and Oba) uses a static permittivity taken as 10 to 20 by axis. In our DFT code's perturbation theory with r²SCAN a polar vibration is too near zero in frequency to fix the permittivity, and that vibration is taken as real and very soft.", "Aligned by the mean electrostatic potential, HSE06's valence-band top lies 0.41 eV below r²SCAN's, and its conduction-band bottom 0.07 eV above r²SCAN's, whose gap is 0.88 eV with the supercell's settings. These values leave out spin–orbit coupling, which narrows the ground state's gap by 0.06 eV. Unless it is said below, a deep level stays put while those edges move, so its depth changes by that edge's shift.", "The level (0/−1) is shallow: no deeper state of its hole was found by a search that began in PBEsol, and a hydrogen-like model with a calculated band mass of 0.4 free-electron masses binds it by roughly 0.031 eV.", "At a charge of −1, its 7 nearest Te (at first 3.54 to 3.63 Å away) move by under 0.05 Å on average, its 7 nearest Cu (at first 3.56 to 4.30 Å away) move about 0.05 Å outwards, and its 3 nearest K (at first 4.11 to 4.23 Å away) move about 0.15 Å inwards.", "These energies put the crystal 20 meV per atom above its competing phases of other formulas, which is within the functional's error, so it is taken as level with them, which narrows the chemical potentials' range or fixes them.", "With the Fermi level less than 1.29 eV below the conduction-band bottom its energy is below zero, so it would form until it had pushed the Fermi level back."]}, "run_times": {"this_property": ["Our DFT code, r²SCAN single point (12 atoms, 36 k-points): 8 s on 4 vCPUs (Intel Xeon 6975P-C).", "Our DFT code, HSE06 single point with band energies (12 atoms, 60 k-points, bands at 3 k-points): 1.7 min on 16 vCPUs (AMD EPYC 9R45).", "Our DFT code, HSE06 single point (12 atoms, 60 k-points): 71 s on 16 vCPUs (AMD EPYC 9R45).", "Our DFT code, r²SCAN single point with band energies (12 atoms, 80 k-points, bands at 4 k-points): 5 s on 16 vCPUs (Intel Xeon).", "Our DFT code, r²SCAN DFPT Γ-point phonons, permittivity and Born charges with their ground state (12 atoms, 96 k-points, further k-points of its own for the field's response): 2.1 min on 16 vCPUs (Intel Xeon).", "pydefect, finite-size charge corrections, 4 runs: 2 to 3 s each on 4 vCPUs (AMD EPYC), summing to 11 s.", "Its runs, timed or not, include those on the perfect crystal, and any on an element, but not those behind its hull of competing phases."]}}